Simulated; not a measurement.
{"formula": "PdVSe5", "space_group": "Cmcm", "property": "relaxed structure and formation energy", "method": {"name": "r²SCAN+rVV10", "program": "dft", "known_error": "On layered crystals in our tests, it missed measured formation enthalpies by 0.08 eV per atom and volumes by 1.9% on average. Its competing phases and elements may have used any of our builds. Put on one zero, their energies agreed within 0.13 meV per atom in nine of ten, but about one magnetic run in fifty ended in another state."}, "notes": ["The hull is built from a list of measured and predicted phases of these elements, in the same method. Most of those were relaxed by a learned potential and then loosely by DFT, which in a few left the potential's cell as it was.", "In our tests the cohesive energies of 22 transition metals missed by 0.4 eV per atom on average, and a compound carries its elements' errors in proportion.", "The states at the Fermi level are averaged over about 0.1 eV.", "A label such as Se1 counts that element's sites, in the structure's order.", "The formation energy is relative to fcc Pd (ferromagnetic in r²SCAN+rVV10, unlike the real metal; the moments lower that metal by about 10 meV per Pd atom), bcc V and trigonal Se.", "Our list of phases has no other structure of this formula, so none was compared."], "values": {"formation_energy_eV_per_atom": -0.437, "energy_above_hull_meV_per_atom": 69, "cohesive_energy_eV_per_atom": 3.71, "band_gap_eV": 0.0, "states_at_fermi_level_per_eV_per_atom": 0.24, "unenhanced_sommerfeld_coefficient_mJ_per_K2_per_mol_of_atoms": 0.56, "density_g_per_cm3": 6.18, "volume_Å3_per_atom": 21.19, "magnetic_order": "none", "dimensions_of_bonding": 2, "is_polar": false, "nearest_neighbours_Å": {"Pd–Se": 2.51, "V–Se": 2.51}, "neighbours": {"Pd": "6 Se at 2.51 Å [PdSe₆ octahedron, angles 81 to 99°]", "V": "8 Se (2 at 2.51, 4 at 2.55 and 2 at 2.64 Å)", "Se1": "2 V at 2.51 Å (84° apart) and 4 Se at 2.93 Å", "Se2": "1 Pd at 2.51 Å, 2 V at 2.55 Å and 1 Se at 2.72 Å", "Se3": "2 Pd at 2.51 Å, 1 V at 2.64 Å and 2 Se at 2.93 Å"}, "shortest_distances_of_other_pairs_Å": {"Pd–Pd": 3.37, "V–V": 3.37, "Pd–V": 3.94}, "lowest_mixture_of_other_formulas": [{"formula": "PdSe2", "space_group": "P-3m1", "share_of_atoms": 0.429, "formation_energy_eV_per_atom": -0.323, "structure_is_by_analogy": true}, {"formula": "V2Se9", "space_group": "C2/c", "share_of_atoms": 0.379, "formation_energy_eV_per_atom": -0.471, "structure_is_from": "the Materials Project"}, {"formula": "V5Se8", "space_group": "C2/m", "share_of_atoms": 0.192, "formation_energy_eV_per_atom": -0.987, "structure_is_from": "the Materials Project"}], "energy_above_that_mixture_meV_per_atom": 69}, "structure": {"cell": {"a": 3.366, "b": 12.386, "c": 14.233}, "sites": [["Pd", "4a", 0, 0, 0], ["V", "4c", 0, 0.4896, 0.25], ["Se", "4c", 0, 0.8388, 0.25], ["Se", "8f", 0, 0.0979, 0.1545], ["Se", "8f", 0, 0.3874, 0.0873]], "relaxed_in": "r²SCAN+rVV10", "before_relaxation": {"source": "a guess, made by putting other elements into a known structure and scaling its cell", "space_group": "Cmcm", "cell": {"a": 3.459, "b": 12.887, "c": 14.123}, "sites": [["Pd", "4a", 0, 0, 0], ["V", "4c", 0, 0.4913, 0.25], ["Se", "4c", 0, 0.8352, 0.25], ["Se", "8f", 0, 0.0989, 0.1438], ["Se", "8f", 0, 0.3996, 0.0748]]}}, "notes_on_the_results": {"notes": ["DFT reaches this structure both by itself and after a learned potential has taken the relaxation's first steps. No distortion of lower symmetry was looked for, except any that an order of spins or orbitals brings, so the crystal may be unstable against one.", "Through its 6 Se, Pd shares edges with 2 Pd and 4 V. Through its 8 Se, V shares faces with 2 V, and edges with 4 Pd.", "The strongest bonds, judged by their lengths, form layers, and the shortest contact between those is Se–Se at 3.69 Å.", "The PdSe₂ in the mixture lies 9 meV per atom below a measured form, which is in space group Pbca (COD 1539273).", "No lower state came from starting with parallel or opposed spins. The first, coarse run had moments, which died in the relaxation.", "Its electrons could fill whole bands, but these overlap the next by at least 1.51 eV."]}, "run_times": {"relaxation_and_ground_state": ["The learned potential PET-OMat, first guess at the structure, which DFT may not use (14 atoms): 11 s on 4 vCPUs (Intel Xeon).", "r²SCAN+rVV10 single point, 2 runs (14 atoms, 40 k-points, spin-polarised): 24 to 25 s each on 4 vCPUs.", "r²SCAN+rVV10 single point, 10 runs (light settings): from 9 s (14 atoms, 225 k-points) to 60 s (28 atoms, 96 k-points, spin-polarised) on 16 vCPUs, summing to 4.7 min.", "r²SCAN+rVV10 relaxation, 6 runs (14 atoms): from 14 s (54 k-points, 4 steps) to 60 s (225 k-points, spin-polarised, 8 steps) on 16 vCPUs (AMD EPYC), summing to 3.4 min.", "r²SCAN+rVV10 single point with band energies (14 atoms, 225 k-points, bands at 188 k-points): 23 s on 16 vCPUs (Intel Xeon).", "Together these used 2.3 vCPU-hours."]}}